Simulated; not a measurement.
{"formula": "Rb2Al2Si3O10", "space_group": "Fdd2", "property": "Raman spectrum", "method": {"name": "harmonic modes at Γ, from force constants, Born charges and Raman tensors by perturbation theory in r²SCAN, with Placzek's formula for a powder's areas at 532 nm and 300 K, off resonance", "program": "The DFT code, with our own scripts for the modes, their symmetries and their areas", "known_error": "In our tests on 40 insulators, half of 110 measured Raman lines were met within 1.4%, and nine in ten within 7%; the line of largest area was the one that is measured strongest in 8 of 10 crystals (whose spectra we took from memory), and no efficiency was set against a measured one."}, "notes": ["Strongest means of largest area. Widths aren't calculated, and a narrow line may stand taller.", "Only a few kinds of bond are examined in naming a mode's motion, so it may also stretch others.", "Stability away from Γ wasn't calculated.", "The remaining notes are on the crystal's structure and ground state.", "The gap in r²SCAN is typically 20 to 30% too narrow, by our tests."], "caution": "Some of these results are doubtful; see the notes after them.", "values": {"lines_allowed_by_symmetry": 99, "strongest_line_cm-1": 532, "strongest_line_percent_of_area": 17, "strongest_line_efficiency_1e-9_per_cm_per_sr": 12, "total_efficiency_1e-9_per_cm_per_sr": 70, "lines": [{"frequency_cm-1": 37, "symmetry": "A1", "area_percent_of_strongest": null, "kinetic_energy_and_motion": "Rb 93%"}, {"frequency_cm-1": 38, "symmetry": "B1", "area_percent_of_strongest": null, "kinetic_energy_and_motion": "Rb 72%, O 18%"}, {"frequency_cm-1": 39, "symmetry": "A2", "area_percent_of_strongest": null, "kinetic_energy_and_motion": "Rb 93%"}, {"frequency_cm-1": 44, "symmetry": "B2", "area_percent_of_strongest": null, "kinetic_energy_and_motion": "Rb 92%"}, {"frequency_cm-1": 61, "symmetry": "B1", "area_percent_of_strongest": 1, "kinetic_energy_and_motion": "Rb 81%"}, {"frequency_cm-1": 65, "symmetry": "B2", "area_percent_of_strongest": 4, "kinetic_energy_and_motion": "Rb 77%"}, {"frequency_cm-1": 67, "symmetry": "A1", "area_percent_of_strongest": 14, "kinetic_energy_and_motion": "Rb 94%"}, {"frequency_cm-1": 67, "symmetry": "A2", "area_percent_of_strongest": 19, "kinetic_energy_and_motion": "Rb 62%, O 34%"}, {"frequency_cm-1": 70, "symmetry": "A2", "area_percent_of_strongest": 15, "kinetic_energy_and_motion": "Rb 87%"}, {"frequency_cm-1": 75, "symmetry": "B1", "area_percent_of_strongest": 15, "kinetic_energy_and_motion": "Rb 88%"}, {"frequency_cm-1": 77, "symmetry": "B2", "area_percent_of_strongest": 3, "kinetic_energy_and_motion": "Rb 70%, O 22%"}, {"frequency_cm-1": 86, "symmetry": "A1", "area_percent_of_strongest": 6, "kinetic_energy_and_motion": "O 54%, Rb 30%"}, {"frequency_cm-1": 90, "symmetry": "A2", "area_percent_of_strongest": "<1", "kinetic_energy_and_motion": "O 50%, Rb 43%"}, {"frequency_cm-1": 92, "symmetry": "A1", "area_percent_of_strongest": 5, "kinetic_energy_and_motion": "Rb 43%, O 41%"}, {"frequency_cm-1": 103, "symmetry": "A2", "area_percent_of_strongest": 4, "kinetic_energy_and_motion": "O 50%, Si 26%"}, {"frequency_cm-1": 120, "symmetry": "B1", "area_percent_of_strongest": 6, "kinetic_energy_and_motion": "O 73%"}, {"frequency_cm-1": 122, "symmetry": "B2", "area_percent_of_strongest": 1, "kinetic_energy_and_motion": "O 69%, Si 17%"}, {"frequency_cm-1": 126, "symmetry": "B2", "area_percent_of_strongest": "<1", "kinetic_energy_and_motion": "O 71%, Si 19%"}, {"frequency_cm-1": 128, "symmetry": "A1", "area_percent_of_strongest": 5, "kinetic_energy_and_motion": "O 78%"}, {"frequency_cm-1": 131, "symmetry": "B2", "area_percent_of_strongest": 13, "kinetic_energy_and_motion": "O 73%"}, {"frequency_cm-1": 140, "symmetry": "A2", "area_percent_of_strongest": 11, "kinetic_energy_and_motion": "O 79%"}, {"frequency_cm-1": 141, "symmetry": "B1", "area_percent_of_strongest": 4, "kinetic_energy_and_motion": "O 75%"}, {"frequency_cm-1": 155, "symmetry": "B1", "area_percent_of_strongest": "<1", "kinetic_energy_and_motion": "O 72%"}, {"frequency_cm-1": 180, "symmetry": "A1", "area_percent_of_strongest": 68, "kinetic_energy_and_motion": "O 75%"}, {"frequency_cm-1": 189, "symmetry": "A2", "area_percent_of_strongest": 5, "kinetic_energy_and_motion": "O 59%, Al 27%"}, {"frequency_cm-1": 201, "symmetry": "B2", "area_percent_of_strongest": "<1", "kinetic_energy_and_motion": "O 61%, Al 21%, Si 17%"}, {"frequency_cm-1": 202, "symmetry": "B1", "area_percent_of_strongest": 5, "kinetic_energy_and_motion": "O 63%, Si 33%"}, {"frequency_cm-1": 210, "symmetry": "A1", "area_percent_of_strongest": 16, "kinetic_energy_and_motion": "O 63%, Al 20%, Si 17%"}, {"frequency_cm-1": 243, "symmetry": "B2", "area_percent_of_strongest": "<1", "kinetic_energy_and_motion": "O 78%, Al 18%"}, {"frequency_cm-1": 255, "symmetry": "A2", "area_percent_of_strongest": "<1", "kinetic_energy_and_motion": "O 88%"}, {"frequency_cm-1": 256, "symmetry": "B1", "area_percent_of_strongest": "<1", "kinetic_energy_and_motion": "O 83%"}, {"frequency_cm-1": 265, "symmetry": "B1", "area_percent_of_strongest": "<1", "kinetic_energy_and_motion": "O 61%, Al 19%, Si 19%"}, {"frequency_cm-1": 271, "symmetry": "A1", "area_percent_of_strongest": 4, "kinetic_energy_and_motion": "O 72%"}, {"frequency_cm-1": 273, "symmetry": "B2", "area_percent_of_strongest": 3, "kinetic_energy_and_motion": "O 64%, Si 26%"}, {"frequency_cm-1": 294, "symmetry": "B1", "area_percent_of_strongest": 2, "kinetic_energy_and_motion": "O 77%"}, {"frequency_cm-1": 295, "symmetry": "B2", "area_percent_of_strongest": 6, "kinetic_energy_and_motion": "O 83%"}, {"frequency_cm-1": 297, "symmetry": "A2", "area_percent_of_strongest": "<1", "kinetic_energy_and_motion": "O 69%, Si 19%"}, {"frequency_cm-1": 298, "symmetry": "A1", "area_percent_of_strongest": 24, "kinetic_energy_and_motion": "O 87%"}, {"frequency_cm-1": 320, "symmetry": "A2", "area_percent_of_strongest": "<1", "kinetic_energy_and_motion": "O 62%, Al 25%"}, {"frequency_cm-1": 324, "symmetry": "B2", "area_percent_of_strongest": 2, "kinetic_energy_and_motion": "O 67%, Al 24%"}, {"frequency_cm-1": 330, "symmetry": "B1", "area_percent_of_strongest": 3, "kinetic_energy_and_motion": "O 73%, Al 15%"}, {"frequency_cm-1": 336, "symmetry": "B2", "area_percent_of_strongest": "<1", "kinetic_energy_and_motion": "O 84%"}, {"frequency_cm-1": 337, "symmetry": "A2", "area_percent_of_strongest": "<1", "kinetic_energy_and_motion": "O 80%"}, {"frequency_cm-1": 353, "symmetry": "A1", "area_percent_of_strongest": 3, "kinetic_energy_and_motion": "O 79%, Al 17%"}, {"frequency_cm-1": 368, "symmetry": "A1", "area_percent_of_strongest": 19, "kinetic_energy_and_motion": "O 75%, Si 19%"}, {"frequency_cm-1": 371, "symmetry": "B1", "area_percent_of_strongest": 5, "kinetic_energy_and_motion": "O 45%, Al 43%"}, {"frequency_cm-1": 376, "symmetry": "A2", "area_percent_of_strongest": "<1", "kinetic_energy_and_motion": "O 80%"}, {"frequency_cm-1": 395, "symmetry": "B1", "area_percent_of_strongest": "<1", "kinetic_energy_and_motion": "O 89%"}, {"frequency_cm-1": 407, "symmetry": "A2", "area_percent_of_strongest": "<1", "kinetic_energy_and_motion": "O 64%, Si 23%"}, {"frequency_cm-1": 407, "symmetry": "B2", "area_percent_of_strongest": "<1", "kinetic_energy_and_motion": "O 55%, Si 31%"}, {"frequency_cm-1": 412, "symmetry": "A1", "area_percent_of_strongest": 1, "kinetic_energy_and_motion": "O 70%, Si 23%"}, {"frequency_cm-1": 420, "symmetry": "B2", "area_percent_of_strongest": "<1", "kinetic_energy_and_motion": "O 83%, Al 15%"}, {"frequency_cm-1": 424, "symmetry": "A2", "area_percent_of_strongest": "<1", "kinetic_energy_and_motion": "O 53%, Al 25%, Si 22%"}, {"frequency_cm-1": 433, "symmetry": "B1", "area_percent_of_strongest": "<1", "kinetic_energy_and_motion": "O 60%, Si 21%, Al 19%"}, {"frequency_cm-1": 444, "symmetry": "B1", "area_percent_of_strongest": "<1", "kinetic_energy_and_motion": "O 80%, Si 20%"}, {"frequency_cm-1": 447, "symmetry": "A1", "area_percent_of_strongest": 100, "kinetic_energy_and_motion": "O 58%, Al 28%"}, {"frequency_cm-1": 458, "symmetry": "B2", "area_percent_of_strongest": "<1", "kinetic_energy_and_motion": "O 66%, Si 33%"}, {"frequency_cm-1": 486, "symmetry": "A2", "area_percent_of_strongest": 4, "kinetic_energy_and_motion": "O 86%"}, {"frequency_cm-1": 490, "symmetry": "A1", "area_percent_of_strongest": 25, "kinetic_energy_and_motion": "O 88%"}, {"frequency_cm-1": 532, "symmetry": "A1", "area_percent_of_strongest": 100, "kinetic_energy_and_motion": "O 96%"}, {"frequency_cm-1": 535, "symmetry": "A2", "area_percent_of_strongest": "<1", "kinetic_energy_and_motion": "O 94%"}, {"frequency_cm-1": 569, "symmetry": "B1", "area_percent_of_strongest": "<1", "kinetic_energy_and_motion": "O 66%, Si 23%"}, {"frequency_cm-1": 597, "symmetry": "A2", "area_percent_of_strongest": "<1", "kinetic_energy_and_motion": "O 54%, Al 25%, Si 22%"}, {"frequency_cm-1": 605, "symmetry": "B2", "area_percent_of_strongest": "<1", "kinetic_energy_and_motion": "O 63%, Al 24%"}, {"frequency_cm-1": 606, "symmetry": "A1", "area_percent_of_strongest": 3, "kinetic_energy_and_motion": "Al 46%, O 40%"}, {"frequency_cm-1": 617, "symmetry": "B1", "area_percent_of_strongest": "<1", "kinetic_energy_and_motion": "O 44%, Al 34%, Si 22%"}, {"frequency_cm-1": 641, "symmetry": "B2", "area_percent_of_strongest": "<1", "kinetic_energy_and_motion": "O 54%, Si 32%"}, {"frequency_cm-1": 643, "symmetry": "A2", "area_percent_of_strongest": "<1", "kinetic_energy_and_motion": "O 44%, Al 35%, Si 20%"}, {"frequency_cm-1": 667, "symmetry": "A1", "area_percent_of_strongest": 2, "kinetic_energy_and_motion": "Si 56%, O 34%"}, {"frequency_cm-1": 679, "symmetry": "B2", "area_percent_of_strongest": "<1", "kinetic_energy_and_motion": "Al 51%, O 32%, Si 17%"}, {"frequency_cm-1": 687, "symmetry": "A1", "area_percent_of_strongest": "<1", "kinetic_energy_and_motion": "Al 45%, O 34%, Si 22%"}, {"frequency_cm-1": 713, "symmetry": "B1", "area_percent_of_strongest": "<1", "kinetic_energy_and_motion": "Al 39%, O 32%, Si 29%"}, {"frequency_cm-1": 716, "symmetry": "B1", "area_percent_of_strongest": "<1", "kinetic_energy_and_motion": "O 41%, Al 31%, Si 28%"}, {"frequency_cm-1": 727, "symmetry": "A2", "area_percent_of_strongest": "<1", "kinetic_energy_and_motion": "Si 44%, Al 35%, O 21%"}, {"frequency_cm-1": 737, "symmetry": "B2", "area_percent_of_strongest": 2, "kinetic_energy_and_motion": "O 37%, Al 36%, Si 27%"}, {"frequency_cm-1": 738, "symmetry": "A1", "area_percent_of_strongest": 8, "kinetic_energy_and_motion": "O 40%, Al 37%, Si 24%"}, {"frequency_cm-1": 750, "symmetry": "B2", "area_percent_of_strongest": "<1", "kinetic_energy_and_motion": "Si 63%, O 26%"}, {"frequency_cm-1": 761, "symmetry": "A2", "area_percent_of_strongest": "<1", "kinetic_energy_and_motion": "O 45%, Al 33%, Si 22%"}, {"frequency_cm-1": 767, "symmetry": "B1", "area_percent_of_strongest": "<1", "kinetic_energy_and_motion": "Si 54%, O 33%"}, {"frequency_cm-1": 945, "symmetry": "B1", "area_percent_of_strongest": 2, "kinetic_energy_and_motion": "O 74%, Si 23%; stretches Si–O"}, {"frequency_cm-1": 946, "symmetry": "A1", "area_percent_of_strongest": 6, "kinetic_energy_and_motion": "O 77%, Si 20%; stretches Si–O"}, {"frequency_cm-1": 954, "symmetry": "B2", "area_percent_of_strongest": 1, "kinetic_energy_and_motion": "O 73%, Si 23%; stretches Si–O"}, {"frequency_cm-1": 961, "symmetry": "A2", "area_percent_of_strongest": 1, "kinetic_energy_and_motion": "O 78%; stretches Si–O"}, {"frequency_cm-1": 970, "symmetry": "A1", "area_percent_of_strongest": 6, "kinetic_energy_and_motion": "O 65%, Si 34%; stretches Si–O"}, {"frequency_cm-1": 973, "symmetry": "B2", "area_percent_of_strongest": 3, "kinetic_energy_and_motion": "O 67%, Si 31%; stretches Si–O"}, {"frequency_cm-1": 987, "symmetry": "B1", "area_percent_of_strongest": 2, "kinetic_energy_and_motion": "O 69%, Si 30%; stretches Si–O"}, {"frequency_cm-1": 1002, "symmetry": "A1", "area_percent_of_strongest": 1, "kinetic_energy_and_motion": "O 70%, Si 28%; stretches Si–O"}, {"frequency_cm-1": 1004, "symmetry": "A2", "area_percent_of_strongest": "<1", "kinetic_energy_and_motion": "O 64%, Si 33%; stretches Si–O"}, {"frequency_cm-1": 1015, "symmetry": "A2", "area_percent_of_strongest": "<1", "kinetic_energy_and_motion": "O 69%, Si 29%; stretches Si–O"}, {"frequency_cm-1": 1018, "symmetry": "B1", "area_percent_of_strongest": 1, "kinetic_energy_and_motion": "O 69%, Si 30%; stretches Si–O"}, {"frequency_cm-1": 1023, "symmetry": "B2", "area_percent_of_strongest": 2, "kinetic_energy_and_motion": "O 69%, Si 30%; stretches Si–O"}, {"frequency_cm-1": 1034, "symmetry": "B2", "area_percent_of_strongest": "<1", "kinetic_energy_and_motion": "O 77%, Si 20%; stretches Si–O"}, {"frequency_cm-1": 1045, "symmetry": "B1", "area_percent_of_strongest": 1, "kinetic_energy_and_motion": "O 81%; stretches Si–O"}, {"frequency_cm-1": 1048, "symmetry": "A1", "area_percent_of_strongest": 12, "kinetic_energy_and_motion": "O 77%, Si 22%; stretches Si–O"}, {"frequency_cm-1": 1057, "symmetry": "A2", "area_percent_of_strongest": "<1", "kinetic_energy_and_motion": "O 86%; stretches Si–O"}, {"frequency_cm-1": 1060, "symmetry": "A1", "area_percent_of_strongest": 8, "kinetic_energy_and_motion": "O 85%; stretches Si–O"}, {"frequency_cm-1": 1087, "symmetry": "A2", "area_percent_of_strongest": 1, "kinetic_energy_and_motion": "O 72%, Si 26%; stretches Si–O"}, {"frequency_cm-1": 1101, "symmetry": "B2", "area_percent_of_strongest": "<1", "kinetic_energy_and_motion": "O 71%, Si 26%; stretches Si–O"}, {"frequency_cm-1": 1106, "symmetry": "B1", "area_percent_of_strongest": "<1", "kinetic_energy_and_motion": "O 65%, Si 35%; stretches Si–O"}], "optical_modes_by_where_symmetry_allows_them": {"Raman": "25A2", "Raman and infrared": "24A1 + 25B1 + 25B2"}, "mean_electronic_permittivity": 2.31}, "structure": {"cell": {"a": 17.266, "b": 18.605, "c": 6.522}, "sites": [["Rb", "16b", 0.0464, 0.187, 0], ["Al", "16b", 0.04, 0.0933, 0.4887], ["Si", "8a", 0, 0, 0.8714], ["Si", "16b", 0.1022, 0.4668, 0.7471], ["O", "16b", 0.0452, 0.0595, 0.7384], ["O", "16b", 0.0548, 0.4175, 0.9058], ["O", "16b", 0.0599, 0.1861, 0.4813], ["O", "16b", 0.0633, 0.459, 0.5171], ["O", "16b", 0.1033, 0.0501, 0.317]], "relaxed_in": "r²SCAN", "starting_structure": "a calculated one from the Materials Project"}, "ground_state": {"method": "r²SCAN", "program": "dft", "energy_above_hull_meV_per_atom": 14, "magnetic_order": "none"}, "notes_on_the_results": {"notes": ["Its lines under 50 cm⁻¹ aren't counted among the strongest, in the shares or in the efficiencies. They lie close to the laser's own line, and their areas go nearly as the inverse square of an unsure frequency. As calculated, and in percent of the strongest line above 50 cm⁻¹, those areas are 40 at 37, 8 at 38, 11 at 39 and 1 at 44 cm⁻¹.", "The line at 447 cm⁻¹ is 100% as strong as the strongest, so a small error could make them change places.", "In the vibration at 532 cm⁻¹, with the largest move of an atom taken as 0.1 Å, the first-order changes of length include −0.01 to +0.03 Å for Si–O (1.61 to 1.65 Å long, and changing most at 1.61), −0.02 to +0.06 Å for Al–O (1.74 to 1.76 Å long, and changing most at 1.76) and −0.09 to +0.04 Å for Rb–O (2.92 to 3.43 Å long, and changing most at 3.37).", "For the three strongest lines above 50 cm⁻¹, the sites with at least 15% of the kinetic energy are: O5 (31%), O2 (28%) and O4 (26%) in the A1 line at 532 cm⁻¹; O3 (37%) and Al (28%) in the A1 line at 447 cm⁻¹; O5 (38%) and O2 (27%) in the A1 line at 180 cm⁻¹. An element's sites are numbered in the structure's order.", "Polar modes are given at their transverse frequencies, with only the Raman area that is scattered within about 15 cm⁻¹ of those. Their longitudinal and oblique waves scatter at other frequencies, up to 1135 cm⁻¹, and are left out of the lines, the total and the shares."]}, "run_times": {"this_property": ["r²SCAN DFPT Γ-point phonons, permittivity and Born charges with their ground state (34 atoms, 24 k-points, further k-points of its own for the field's response): 1.8 min on 16 vCPUs (Intel Xeon).", "r²SCAN DFPT Raman tensors and χ⁽²⁾ with their ground state (34 atoms, 3×3×3 k-mesh, further k-points of its own for the field's response): 96 s on 16 vCPUs (Intel Xeon).", "Together these used 54 vCPU-minutes."]}}